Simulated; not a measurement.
{"formula": "In2(CN2)3", "space_group": "R-3c", "property": "shifts of the vibrations at Γ with pressure", "method": {"name": "harmonic modes at Γ, from force constants by perturbation theory in r²SCAN, in cells with 2% less and more volume, with the shape and atoms relaxed", "program": "The DFT code, with our own scripts for the modes and their slopes", "known_error": "In our tests on 14 insulators without moments, half of 62 measured slopes, all under 10 cm⁻¹ per GPa, were met within 0.4, and nine in ten within 1.1."}, "notes": ["A Grüneisen parameter is −d ln ν/d ln V, and a slope is that times the frequency over the bulk modulus, both at zero pressure and 0 K.", "In our tests, two codes' Grüneisen parameters differed by up to 0.15 for lines above 170 cm⁻¹, and mostly by up to 0.4 for those from 90 to 150, and none under 90 was compared. For a line near 90 cm⁻¹ that pressure softens fast, they were −5.9 and −4.4.", "Polar modes are taken at their transverse frequencies.", "The remaining notes are on the crystal's structure and ground state.", "The gap in r²SCAN is typically 20 to 30% too narrow, by our tests."], "structure": {"cell": {"a": 6.094, "c": 28.914}, "sites": [["In", "12c", 0, 0, 0.1638], ["C", "18e", 0.303, 0, 0.25], ["N", "36f", 0.0047, 0.3987, 0.9574]], "relaxed_in": "r²SCAN", "starting_structure": "a calculated one from the Alexandria database"}, "values": {"highest_mode_slope_cm-1_per_GPa": 10.8, "highest_mode_gruneisen_parameter": 0.33, "least_gruneisen_parameter_of_modes_from_50_cm-1": -4.1, "modes": [{"frequency_cm-1": 57, "symmetry": "Eu", "allowed_in": "infrared", "gruneisen_parameter": -4.1, "slope_cm-1_per_GPa": -3.4, "kinetic_energy_and_motion": "In 74%, N 26%"}, {"frequency_cm-1": 110, "symmetry": "A2g", "allowed_in": "neither Raman nor infrared", "gruneisen_parameter": 0.5, "slope_cm-1_per_GPa": 0.8, "kinetic_energy_and_motion": "In 75%, N 17%"}, {"frequency_cm-1": 115, "symmetry": "A1g", "allowed_in": "Raman", "gruneisen_parameter": 0.1, "slope_cm-1_per_GPa": 0.1, "kinetic_energy_and_motion": "In 93%"}, {"frequency_cm-1": 134, "symmetry": "Eg", "allowed_in": "Raman", "gruneisen_parameter": -0.4, "slope_cm-1_per_GPa": -0.7, "kinetic_energy_and_motion": "N 67%, C 26%; shifts CN₂ groups"}, {"frequency_cm-1": 143, "symmetry": "A2u", "allowed_in": "infrared", "gruneisen_parameter": -0.6, "slope_cm-1_per_GPa": -1.2, "kinetic_energy_and_motion": "N 73%, C 22%; shifts CN₂ groups"}, {"frequency_cm-1": 157, "symmetry": "Eg", "allowed_in": "Raman", "gruneisen_parameter": 1.3, "slope_cm-1_per_GPa": 2.9, "kinetic_energy_and_motion": "In 86%"}, {"frequency_cm-1": 162, "symmetry": "A2g", "allowed_in": "neither Raman nor infrared", "gruneisen_parameter": 0.9, "slope_cm-1_per_GPa": 2.2, "kinetic_energy_and_motion": "N 61%, In 22%, C 17%; shifts CN₂ groups"}, {"frequency_cm-1": 178, "symmetry": "Eg", "allowed_in": "Raman", "gruneisen_parameter": -0.18, "slope_cm-1_per_GPa": -0.5, "kinetic_energy_and_motion": "N 68%, In 25%"}, {"frequency_cm-1": 179, "symmetry": "Eu", "allowed_in": "infrared", "gruneisen_parameter": 0.7, "slope_cm-1_per_GPa": 1.8, "kinetic_energy_and_motion": "N 63%, C 26%; shifts CN₂ groups"}, {"frequency_cm-1": 183, "symmetry": "A1u", "allowed_in": "neither Raman nor infrared", "gruneisen_parameter": -0.83, "slope_cm-1_per_GPa": -2.2, "kinetic_energy_and_motion": "N 93%; turns CN₂ groups"}, {"frequency_cm-1": 199, "symmetry": "A1g", "allowed_in": "Raman", "gruneisen_parameter": 0.54, "slope_cm-1_per_GPa": 1.6, "kinetic_energy_and_motion": "N 91%; turns CN₂ groups"}, {"frequency_cm-1": 204, "symmetry": "Eg", "allowed_in": "Raman", "gruneisen_parameter": 1.16, "slope_cm-1_per_GPa": 3.5, "kinetic_energy_and_motion": "In 75%, N 21%"}, {"frequency_cm-1": 223, "symmetry": "A1u", "allowed_in": "neither Raman nor infrared", "gruneisen_parameter": 1.0, "slope_cm-1_per_GPa": 3.3, "kinetic_energy_and_motion": "In 100%"}, {"frequency_cm-1": 225, "symmetry": "Eu", "allowed_in": "infrared", "gruneisen_parameter": 0.82, "slope_cm-1_per_GPa": 2.7, "kinetic_energy_and_motion": "N 74%, In 15%"}, {"frequency_cm-1": 235, "symmetry": "Eu", "allowed_in": "infrared", "gruneisen_parameter": 0.96, "slope_cm-1_per_GPa": 3.3, "kinetic_energy_and_motion": "N 68%, In 17%, C 15%"}, {"frequency_cm-1": 269, "symmetry": "Eg", "allowed_in": "Raman", "gruneisen_parameter": 1.52, "slope_cm-1_per_GPa": 6.0, "kinetic_energy_and_motion": "N 68%, C 29%; shifts CN₂ groups"}, {"frequency_cm-1": 277, "symmetry": "A2u", "allowed_in": "infrared", "gruneisen_parameter": 2.03, "slope_cm-1_per_GPa": 8.3, "kinetic_energy_and_motion": "N 54%, In 29%, C 17%; shifts CN₂ groups"}, {"frequency_cm-1": 320, "symmetry": "Eu", "allowed_in": "infrared", "gruneisen_parameter": 1.53, "slope_cm-1_per_GPa": 7.2, "kinetic_energy_and_motion": "N 57%, C 33%; shifts CN₂ groups"}, {"frequency_cm-1": 327, "symmetry": "Eg", "allowed_in": "Raman", "gruneisen_parameter": 1.22, "slope_cm-1_per_GPa": 5.9, "kinetic_energy_and_motion": "N 86%; turns CN₂ groups"}, {"frequency_cm-1": 359, "symmetry": "Eu", "allowed_in": "infrared", "gruneisen_parameter": 1.13, "slope_cm-1_per_GPa": 6.0, "kinetic_energy_and_motion": "N 81%; turns CN₂ groups"}, {"frequency_cm-1": 381, "symmetry": "A1g", "allowed_in": "Raman", "gruneisen_parameter": 1.25, "slope_cm-1_per_GPa": 7.0, "kinetic_energy_and_motion": "N 57%, C 38%; shifts CN₂ groups"}, {"frequency_cm-1": 399, "symmetry": "Eg", "allowed_in": "Raman", "gruneisen_parameter": 0.69, "slope_cm-1_per_GPa": 4.1, "kinetic_energy_and_motion": "N 68%, C 29%; shifts CN₂ groups"}, {"frequency_cm-1": 410, "symmetry": "A1u", "allowed_in": "neither Raman nor infrared", "gruneisen_parameter": 1.1, "slope_cm-1_per_GPa": 6.6, "kinetic_energy_and_motion": "N 60%, C 39%; shifts CN₂ groups"}, {"frequency_cm-1": 412, "symmetry": "A2g", "allowed_in": "neither Raman nor infrared", "gruneisen_parameter": 0.87, "slope_cm-1_per_GPa": 5.2, "kinetic_energy_and_motion": "N 79%, C 19%; turns CN₂ groups"}, {"frequency_cm-1": 420, "symmetry": "A2g", "allowed_in": "neither Raman nor infrared", "gruneisen_parameter": 0.71, "slope_cm-1_per_GPa": 4.3, "kinetic_energy_and_motion": "N 67%, C 32%; shifts CN₂ groups"}, {"frequency_cm-1": 447, "symmetry": "A2u", "allowed_in": "infrared", "gruneisen_parameter": 0.89, "slope_cm-1_per_GPa": 5.8, "kinetic_energy_and_motion": "N 77%, C 23%; turns CN₂ groups"}, {"frequency_cm-1": 644, "symmetry": "Eu", "allowed_in": "infrared", "gruneisen_parameter": -0.05, "slope_cm-1_per_GPa": -0.5, "kinetic_energy_and_motion": "C 61%, N 38%; bends CN₂ groups"}, {"frequency_cm-1": 645, "symmetry": "Eg", "allowed_in": "Raman", "gruneisen_parameter": -0.06, "slope_cm-1_per_GPa": -0.5, "kinetic_energy_and_motion": "C 60%, N 39%; bends CN₂ groups"}, {"frequency_cm-1": 649, "symmetry": "A2u", "allowed_in": "infrared", "gruneisen_parameter": 0.06, "slope_cm-1_per_GPa": 0.6, "kinetic_energy_and_motion": "C 55%, N 45%; bends CN₂ groups"}, {"frequency_cm-1": 652, "symmetry": "A2g", "allowed_in": "neither Raman nor infrared", "gruneisen_parameter": 0.06, "slope_cm-1_per_GPa": 0.6, "kinetic_energy_and_motion": "C 54%, N 46%; bends CN₂ groups"}, {"frequency_cm-1": 699, "symmetry": "Eu", "allowed_in": "infrared", "gruneisen_parameter": -0.01, "slope_cm-1_per_GPa": -0.1, "kinetic_energy_and_motion": "C 58%, N 42%; bends CN₂ groups"}, {"frequency_cm-1": 699, "symmetry": "Eg", "allowed_in": "Raman", "gruneisen_parameter": -0.02, "slope_cm-1_per_GPa": -0.2, "kinetic_energy_and_motion": "C 57%, N 43%; bends CN₂ groups"}, {"frequency_cm-1": 712, "symmetry": "A1u", "allowed_in": "neither Raman nor infrared", "gruneisen_parameter": 0.04, "slope_cm-1_per_GPa": 0.4, "kinetic_energy_and_motion": "C 54%, N 46%; bends CN₂ groups"}, {"frequency_cm-1": 716, "symmetry": "A1g", "allowed_in": "Raman", "gruneisen_parameter": 0.04, "slope_cm-1_per_GPa": 0.4, "kinetic_energy_and_motion": "C 53%, N 47%; bends CN₂ groups"}, {"frequency_cm-1": 1347, "symmetry": "Eu", "allowed_in": "infrared", "gruneisen_parameter": 0.27, "slope_cm-1_per_GPa": 5.3, "kinetic_energy_and_motion": "N 100%; stretches C–N symmetrically"}, {"frequency_cm-1": 1355, "symmetry": "A1u", "allowed_in": "neither Raman nor infrared", "gruneisen_parameter": 0.27, "slope_cm-1_per_GPa": 5.4, "kinetic_energy_and_motion": "N 100%; stretches C–N symmetrically"}, {"frequency_cm-1": 1369, "symmetry": "Eg", "allowed_in": "Raman", "gruneisen_parameter": 0.24, "slope_cm-1_per_GPa": 4.8, "kinetic_energy_and_motion": "N 100%; stretches C–N symmetrically"}, {"frequency_cm-1": 1375, "symmetry": "A1g", "allowed_in": "Raman", "gruneisen_parameter": 0.26, "slope_cm-1_per_GPa": 5.2, "kinetic_energy_and_motion": "N 100%; stretches C–N symmetrically"}, {"frequency_cm-1": 2035, "symmetry": "Eu", "allowed_in": "infrared", "gruneisen_parameter": 0.29, "slope_cm-1_per_GPa": 8.7, "kinetic_energy_and_motion": "C 73%, N 27%; stretches C–N antisymmetrically"}, {"frequency_cm-1": 2066, "symmetry": "Eg", "allowed_in": "Raman", "gruneisen_parameter": 0.23, "slope_cm-1_per_GPa": 6.8, "kinetic_energy_and_motion": "C 71%, N 29%; stretches C–N antisymmetrically"}, {"frequency_cm-1": 2108, "symmetry": "A2u", "allowed_in": "infrared", "gruneisen_parameter": 0.32, "slope_cm-1_per_GPa": 9.9, "kinetic_energy_and_motion": "C 73%, N 27%; stretches C–N antisymmetrically"}, {"frequency_cm-1": 2257, "symmetry": "A2g", "allowed_in": "neither Raman nor infrared", "gruneisen_parameter": 0.33, "slope_cm-1_per_GPa": 10.8, "kinetic_energy_and_motion": "C 69%, N 31%; stretches C–N antisymmetrically"}], "bulk_modulus_GPa": 68, "percent_change_of_axes_for_1_percent_of_volume": {"a": 0.49, "c": 0.02}}, "ground_state": {"method": "r²SCAN", "program": "dft", "energy_above_hull_meV_per_atom": 0, "magnetic_order": "none"}, "notes_on_the_results": {"notes": ["A separate calculation of its harmonic spectrum, by frozen waves, found no imaginary mode at its own wavevectors."]}, "run_times": {"this_property": ["r²SCAN relaxation in a fixed cell, 5 runs (22 atoms, 196 k-points): from 10 s (2 steps) to 21 s (5 steps) on 16 vCPUs (AMD EPYC), summing to 71 s.", "r²SCAN DFPT Γ-point phonons with their ground state, 3 runs (22 atoms, 49 k-points): 27 to 44 s each on 16 vCPUs (Intel Xeon), summing to 1.9 min.", "Together these used 49 vCPU-minutes."]}}